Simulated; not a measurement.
{"formula": "K2PuI4Br2", "space_group": "C2/m", "property": "orbital make-up of the electronic states", "method": {"name": "r²SCAN+U (U = 1 eV on Pu), with Löwdin's projections of the states", "program": "dft", "known_error": "We haven't tested it with a U on an f shell, and without a U another choice of orbitals often changes a share by 10 to 60% of itself, and typically moves a centre by 0.1 eV, or by 0.3 for an early metal's d and 0.7 for a metal's p."}, "notes": ["The DFT code projects the states on free atoms' orbitals, made orthogonal by Löwdin's method, and our own script averages over energy, so counts and shares are approximate.", "A shell's centre is the mean energy of the middle 80% of its filled states, over all its element's atoms, and its marks are the means around their 10% and 90% points. Its count includes its share of the bonds, so a formally empty shell has one too.", "Energies are from the valence-band top, and states are counted down to −12 eV, or −17 for K 3p, Pu 6d, I 5p and Br 4p. A shell may have gaps between its marks, so its centre is a mean and needn't be a level. Weight in a distant band can pull a mark far out, and the centre too.", "The U lowers the filled states of the shell that it acts on and raises the empty ones, so these figures depend on its size.", "In reality the 5f states of Pu are much changed by spin–orbit coupling and by correlation, which are left out, so their figures are only a rough guide.", "The shares of the highest filled and the lowest empty state are means over any states that are degenerate with them. Those within 0.3 eV can differ, since a flatter band nearby can outweigh that state.", "The rest of the states lies in shells that aren't named, such as most elements' outer s, or in no orbital, as between the atoms. Most metals' empty p shells aren't projected on, so their neighbours' counts and shares take in part of that weight.", "The d shell of Pu is wide enough to take in part of the neighbours' states, so its weight in the filled states can be too high.", "These states are calculated without spin–orbit coupling, which would split Br 4p and I 5p.", "The remaining notes are on the crystal's structure and ground state.", "r²SCAN+U can choose the wrong magnetic order, or give one to a crystal that really has none."], "caution": "The crystal's structure or ground state is in some doubt; see the notes after the results.", "structure": {"cell": {"a": 13.873, "b": 8.219, "c": 8.359, "beta": 127.39}, "sites": [["K", "4i", 0.2484, 0, 0.7584], ["Pu", "2a", 0, 0, 0], ["I", "8j", 0.048, 0.2526, 0.3003], ["Br", "4i", 0.2396, 0, 0.1455]], "relaxed_in": "r²SCAN+U (U = 1 eV on Pu)", "starting_structure": "a calculated one from the Alexandria database"}, "values": {"filled_shells": {"K 3p": {"electrons_per_atom": 6.0, "centre_eV": -13.09, "lower_mark_eV": -13.1, "upper_mark_eV": -13.0}, "Pu 6d": {"electrons_per_atom": 2.4, "centre_eV": null, "lower_mark_eV": null, "upper_mark_eV": -1.4}, "Pu 5f": {"electrons_per_atom": 5.0, "centre_eV": -2.01, "lower_mark_eV": -2.6, "upper_mark_eV": -0.6}, "I 5p": {"electrons_per_atom": 5.3, "centre_eV": -1.19, "lower_mark_eV": -2.3, "upper_mark_eV": -0.4}, "Br 4p": {"electrons_per_atom": 5.4, "centre_eV": -1.8, "lower_mark_eV": -2.8, "upper_mark_eV": -0.7}}, "shares_within_0.3_eV_of_the_valence_band_top_percent": {"I 5p": 91, "Br 4p": 5, "Pu 5f": 3, "the rest": 1}, "shares_within_0.3_eV_of_the_conduction_band_bottom_percent": {"Pu 5f": 77, "I 5p": 15, "Br 4p": 6, "the rest": 1}, "shares_of_the_highest_filled_state_percent": {"I 5p": 99}, "shares_of_the_lowest_empty_state_percent": {"Pu 5f": 89, "I 5p": 8, "Br 4p": 2, "the rest": 1}}, "ground_state": {"method": "r²SCAN+U", "program": "dft", "energy_above_hull_meV_per_atom": 64, "magnetic_order": "antiferromagnetic"}, "notes_on_the_results": {"notes": ["Part of Pu 6d lies far down, among the s bands, which pull its lower mark down to −12.4 eV, and can pull its centre too, which comes out at −3.62 eV, so neither is given as a value.", "The highest energy at which K 3p holds most of the states is −13.03 eV, and the next band begins 1.35 eV above that.", "The remaining notes are on the crystal's structure and ground state.", "The ground state's moments on plutonium are the spins alone, without the orbital moments that spin–orbit coupling brings. The real moments on plutonium, and their order, may be quite different, or they may vanish.", "The electrons with a U may settle in several states, and this is the lowest that a search found in this cell."]}, "run_times": {"this_property": ["r²SCAN+U single point with density of states (18 atoms, 48 k-points, 245-point k-mesh for the density of states, spin-polarised): 4.0 min on 16 vCPUs (Intel Xeon)."]}}